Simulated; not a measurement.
{"formula": "La3ZnAl", "space_group": "Cmcm", "property": "relaxed structure and formation energy", "method": {"name": "r²SCAN", "program": "dft", "known_error": "On alloys and other crystals with few anions or none in our tests, it missed measured formation enthalpies by 0.05 eV per atom and volumes by 1.5% on average. Its competing phases and elements may have used any of our builds. Put on one zero, their energies agreed within 0.13 meV per atom in nine of ten, but about one magnetic run in fifty ended in another state."}, "notes": ["A learned potential took the relaxation's first steps, and DFT finished it. No distortion of lower symmetry was looked for, except any that an order of spins or orbitals brings, so the crystal may be unstable against one.", "The hull is built from a list of measured and predicted phases of these elements, in the same method. Most of those were relaxed by a learned potential and then loosely by DFT, which in a few left the potential's cell as it was.", "The states at the Fermi level are averaged over about 0.1 eV.", "A label such as La1 counts that element's sites, in the structure's order.", "The formation energy is relative to double hcp La, hcp Zn and fcc Al.", "Our list of phases has no other structure of this formula, so none was compared.", "r²SCAN can give a metal moments that are too large, or that the real one lacks, and can choose the wrong order."], "caution": "Some of these results are doubtful; see the notes after them.", "values": {"formation_energy_eV_per_atom": -0.288, "energy_above_hull_meV_per_atom": 43, "cohesive_energy_eV_per_atom": 3.66, "band_gap_eV": 0.0, "states_at_fermi_level_per_eV_per_atom": 0.68, "unenhanced_sommerfeld_coefficient_mJ_per_K2_per_mol_of_atoms": 1.6, "density_g_per_cm3": 5.76, "volume_Å3_per_atom": 29.37, "magnetic_order": "ferromagnetic", "kind_of_order_is_decided_in_this_method": false, "net_moment_μB_per_formula_unit": 1.15, "dimensions_of_bonding": 3, "is_polar": false, "nearest_neighbours_Å": {"La–Zn": 3.22, "La–Al": 3.24}, "neighbours": {"La1": "2 Zn at 3.25 Å, 2 Al at 3.26 Å and 9 La at 3.61 to 3.86 Å", "La2": "4 Al (2 at 3.29 and 2 at 3.31 Å), 4 Zn (2 at 3.30 and 2 at 3.32 Å) and 6 La (1 at 3.60, 1 at 3.61 and 4 at 3.86 Å)", "La3": "2 Zn at 3.22 Å, 2 Al at 3.24 Å and 9 La at 3.60 to 3.86 Å", "Zn": "8 La at 3.22 to 3.32 Å", "Al": "8 La at 3.24 to 3.31 Å"}, "shortest_distances_of_other_pairs_Å": {"Zn–Al": 3.72}, "lowest_mixture_of_other_formulas": [{"formula": "La2Zn", "space_group": "I4/mmm", "share_of_atoms": 0.6, "formation_energy_eV_per_atom": -0.242, "structure_is_by_analogy": true}, {"formula": "LaAl", "space_group": "Cmcm", "share_of_atoms": 0.4, "formation_energy_eV_per_atom": -0.466, "structure_is_from": "the Materials Project"}], "energy_above_that_mixture_meV_per_atom": 43}, "structure": {"cell": {"a": 5.465, "b": 19.682, "c": 5.46}, "sites": [["La", "4c", 0, 0.0655, 0.25], ["La", "4c", 0, 0.2491, 0.25], ["La", "4c", 0, 0.4319, 0.25], ["Zn", "4c", 0, 0.655, 0.25], ["Al", "4c", 0, 0.8438, 0.25]], "relaxed_in": "r²SCAN", "before_relaxation": {"source": "a calculated one from the Alexandria database", "space_group": "Cmcm", "cell": {"a": 5.438, "b": 19.594, "c": 5.438}, "sites": [["La", "4c", 0, 0.0605, 0.25], ["La", "4c", 0, 0.247, 0.25], ["La", "4c", 0, 0.4302, 0.25], ["Zn", "4c", 0, 0.6541, 0.25], ["Al", "4c", 0, 0.8453, 0.25]]}}, "notes_on_the_results": {"notes": ["The magnetic order is undecided, since a rougher run with opposed spins, which are slight within the atomic spheres, ended near or below parallel spins and wasn't followed up."]}, "run_times": {"relaxation_and_ground_state": ["The learned potential PET-MAD, first guess at the structure, which DFT may not use (10 atoms): 13 s on 4 vCPUs (AMD EPYC).", "r²SCAN single point, 8 runs (10 atoms): from 14 s (128 k-points, light settings) to 86 s (128 k-points, spin-polarised, light settings) on 4 vCPUs (AMD EPYC), summing to 5.5 min.", "r²SCAN single point, 17 runs (spin-polarised): from 11 s (10 atoms, 192 k-points, light settings) to 52 s (20 atoms, 96 k-points, light settings) on 16 vCPUs (AMD EPYC), summing to 7.5 min.", "r²SCAN relaxation, 2 runs (spin-polarised, 5 steps): 21 s (10 atoms, 128 k-points) and 65 s (20 atoms, 168 k-points) on 16 vCPUs (AMD EPYC).", "r²SCAN single point with band energies (10 atoms, 336 k-points, bands at 149 k-points, spin-polarised): 41 s on 16 vCPUs (AMD EPYC).", "Together these used 2.9 vCPU-hours."]}}